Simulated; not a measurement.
{"formula": "Mg2SeS", "space_group": "R-3m", "property": "phonon spectrum", "method": {"name": "harmonic phonons by finite displacements in r²SCAN", "program": "The DFT code for the forces and phonopy 4.13 for the interpolation, with our own scripts for the force constants and sums", "known_error": "In our tests of r²SCAN on insulators without moments, the highest optical frequency at Γ, without any longitudinal shift, was typically 1.3% from the measured one (91 crystals) and the entropy at 298 K 1.2% (62), with nine in ten within about 6 and 4%, but one soft polar mode was 30% too low."}, "notes": ["The force constants are from frozen waves at 8 distinct wavevectors, on a superlattice that is at least 15 Å across.", "The LO–TO splitting is from Born charges and ε∞ found by perturbation theory with r²SCAN.", "The optical frequencies at Γ are without the shift of the longitudinal modes.", "The sums over the modes are given whether or not the crystal survives to each temperature, and leave out anharmonicity and thermal expansion.", "An instability between the calculated wavevectors could be missed, as could a weak one to a uniform strain.", "The Debye temperature is that of a Debye spectrum with the same mean frequency, and can lie far from the usual one, which rests on the sound waves.", "The dispersion's lines are in the reciprocal axes of the conventional cell, and run from Γ up to the wave that doubles the primitive cell. A point with * is interpolated, which is least sure for the lowest branches, and can make a real mode imaginary. At ζ = 0 the longitudinal modes have their shift for that direction.", "Wavevectors q are in the reciprocal axes of the conventional cell.", "The remaining notes are on the crystal's structure and ground state.", "The gap in r²SCAN is typically 20 to 30% too narrow, by our tests."], "structure": {"cell": {"a": 3.775, "c": 18.497}, "sites": [["Mg", "6c", 0, 0, 0.2469], ["Se", "3a", 0, 0, 0], ["S", "3b", 0, 0, 0.5]], "relaxed_in": "r²SCAN", "starting_structure": "a calculated one from the Alexandria database"}, "values": {"has_imaginary_modes": false, "highest_frequency_cm-1": 374, "optical_frequencies_at_gamma_cm-1": [137, 137, 191, 191, 196, 207, 207, 252, 350], "highest_longitudinal_frequency_at_gamma_cm-1": 367, "frequencies_at_zone_boundary_cm-1": {"q = (0, 0, 3/2)": [79, 79, 111, 111, 136, 190, 195, 195, 206, 206, 342, 374], "q = (0, 1/2, 1)": [97, 99, 126, 153, 176, 190, 192, 217, 226, 247, 270, 350], "q = (1/2, 0, 1/2)": [104, 139, 143, 157, 188, 200, 214, 221, 225, 247, 267, 285]}, "dispersion_cm-1": {"(ζ, 0, 0)": {"ζ = 0": [0, 0, 0, 137, 137, 191, 191, 196, 207, 252, 350, 358], "ζ = 3/8*": [99, 120, 145, 152, 184, 199, 201, 215, 220, 250, 253, 332], "ζ = 3/4": [87, 90, 128, 147, 185, 187, 197, 217, 226, 235, 289, 301], "ζ = 9/8*": [76, 79, 115, 123, 150, 186, 191, 206, 210, 226, 327, 352], "ζ = 3/2": [97, 99, 126, 153, 176, 190, 192, 217, 226, 247, 270, 350]}, "(ζ, ζ, 0)": {"ζ = 0": [0, 0, 0, 137, 137, 191, 191, 196, 207, 252, 350, 358], "ζ = 1/6*": [96, 100, 138, 156, 182, 187, 192, 220, 225, 252, 254, 339], "ζ = 1/4": [116, 125, 139, 172, 189, 194, 212, 221, 236, 246, 249, 303], "ζ = 1/3*": [116, 136, 146, 175, 196, 202, 204, 241, 245, 251, 255, 259], "ζ = 1/2": [97, 99, 126, 153, 176, 190, 192, 217, 226, 247, 270, 350]}, "(0, 0, ζ)": {"ζ = 0": [0, 0, 0, 137, 137, 191, 191, 207, 207, 232, 350, 367], "ζ = 3/8*": [26, 26, 44, 134, 134, 192, 192, 207, 207, 228, 348, 369], "ζ = 3/4*": [50, 50, 85, 127, 127, 193, 193, 207, 207, 217, 345, 371], "ζ = 9/8*": [70, 70, 117, 117, 119, 195, 195, 201, 206, 206, 343, 374], "ζ = 3/2": [79, 79, 111, 111, 136, 190, 195, 195, 206, 206, 342, 374]}}, "density_of_states": {"bin_width_cm-1": 20, "percent_of_modes": [0, 0, 1, 1, 4, 9, 9, 6, 6, 17, 13, 10, 10, 4, 2, 2, 2, 2, 0]}, "mean_frequency_cm-1": 195, "mean_frequency_by_element_cm-1": {"Mg": 212, "Se": 141, "S": 216}, "debye_temperature_of_the_mean_frequency_K": 374, "widest_gap_cm-1": 0, "zero_point_energy_meV_per_atom": 36.3, "vibrational_free_energy_meV_per_atom": {"50 K": 36, "100 K": 34, "200 K": 19, "298 K": -6, "600 K": -126, "1000 K": -344}, "vibrational_entropy_J_per_K_mol_atoms": {"50 K": 1.7, "100 K": 7.9, "200 K": 20.2, "298 K": 29.0, "600 K": 45.7, "1000 K": 58.3}, "isochoric_heat_capacity_J_per_K_mol_atoms": {"50 K": 4.6, "100 K": 13.7, "200 K": 21.0, "298 K": 23.0, "600 K": 24.4, "1000 K": 24.8}, "isochoric_specific_heat_at_298_K_J_per_g_K": 0.577, "mean_on_site_force_constant_N_per_m": {"Mg": 69, "Se": 104, "S": 94}, "rms_displacement_along_one_axis_at_298_K_Å": {"Mg": 0.1, "Se": 0.083, "S": 0.085}, "rms_displacement_along_one_axis_at_0_K_Å": {"Mg": 0.06, "Se": 0.041, "S": 0.052}, "rms_displacement_by_axis_at_298_K_Å": {"Mg": {"c": 0.099, "perpendicular to c": 0.1}, "Se": {"c": 0.084, "perpendicular to c": 0.083}, "S": {"c": 0.084, "perpendicular to c": 0.085}}}, "ground_state": {"method": "r²SCAN", "program": "dft", "energy_above_hull_meV_per_atom": 19, "magnetic_order": "none"}, "notes_on_the_results": {"notes": ["The zone's boundary is listed only where a wave doubles the cell. The softest mode there has 83% of its kinetic energy on Se and 17% on Mg, and moves the atoms mostly perpendicular to c. Se moves furthest.", "The spectrum has no gap wider than 6 cm⁻¹."]}, "run_times": {"this_property": ["r²SCAN single point, 19 runs: from 7 s (4 atoms, 256 k-points) to 19 s (8 atoms, 128 k-points) on 4 vCPUs, summing to 4.4 min.", "r²SCAN single point, 15 runs (16 atoms, 64 k-points): 9 to 17 s each on 16 vCPUs (AMD EPYC), summing to 2.8 min.", "r²SCAN DFPT permittivity and Born charges with their ground state (4 atoms, 108 k-points, further k-points of its own for the field's response): 17 s on 4 vCPUs (Intel Xeon).", "phonopy, phonon spectrum and thermal properties from given force constants (4 atoms): 2 s on 4 vCPUs (Intel Xeon).", "phonopy, phonon density of states from given force constants (4 atoms): 1 s on 4 vCPUs (Intel Xeon).", "phonopy, phonon dispersion from given force constants (4 atoms): 1 s on 4 vCPUs (Intel Xeon).", "Together these used 64 vCPU-minutes."]}}